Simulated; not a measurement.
{"formula": "Ti3Ni4Sb4", "space_group": "I-42m", "property": "infrared spectrum", "method": {"name": "r²SCAN, from the harmonic vibrations at Γ and the Born charges", "program": "dft", "known_error": "In our tests of r²SCAN on 200 measured infrared and Raman lines of 41 crystals, half of the frequencies were within 1.6% and nine in ten within 7%, soft ones worst, but no intensity was compared with a measurement."}, "notes": ["By symmetry, the optical modes are 3A1 + 2B1, seen in Raman spectra alone; 5B2 + 9E, seen in both Raman and infrared spectra; and 2A2, seen in neither.", "Only a few kinds of bond are examined in naming a mode's motion, so it may also stretch others.", "The lines are at their harmonic, transverse frequencies. Stability away from Γ wasn't calculated. Intensities are areas, averaged over directions and for a mole of the formula as it's written. A relative one has the largest as 100, and is null where symmetry forbids the line. Brackets give the direction of the field that is absorbed. Only the main shares of the kinetic energy are given.", "The values leave out spin–orbit coupling."], "caution": "The crystal's structure or ground state is in some doubt; see the notes after the results.", "structure": {"cell": {"a": 5.878, "c": 11.621}, "sites": [["Ti", "2a", 0, 0, 0], ["Ti", "4d", 0, 0.5, 0.25], ["Ni", "8i", 0.236, 0.236, 0.1295], ["Sb", "4c", 0, 0.5, 0], ["Sb", "4e", 0, 0, 0.2641]], "relaxed_in": "r²SCAN", "starting_structure": "a calculated one from the Open Quantum Materials Database"}, "values": {"infrared_active_lines": 14, "strongest_line_cm-1": 262, "its_intensity_km_per_mol": 1773, "total_intensity_km_per_mol": 3954, "highest_polar_longitudinal_frequency_cm-1": 296, "lines": [{"frequency_cm-1": 111, "symmetry": "E (⊥ c)", "relative_intensity": 0, "raman_active": true, "kinetic_energy": "Sb 86%"}, {"frequency_cm-1": 118, "symmetry": "A1", "relative_intensity": null, "raman_active": true, "kinetic_energy": "Sb 87%"}, {"frequency_cm-1": 129, "symmetry": "E (⊥ c)", "relative_intensity": 0, "raman_active": true, "kinetic_energy": "Sb 79%, Ti 17%"}, {"frequency_cm-1": 131, "symmetry": "E (⊥ c)", "relative_intensity": 0, "raman_active": true, "kinetic_energy": "Sb 72%, Ni 19%"}, {"frequency_cm-1": 131, "symmetry": "B2 (∥ c)", "relative_intensity": 0, "raman_active": true, "kinetic_energy": "Sb 79%, Ti 21%"}, {"frequency_cm-1": 149, "symmetry": "A2", "relative_intensity": null, "raman_active": false, "kinetic_energy": "Sb 76%, Ni 24%"}, {"frequency_cm-1": 200, "symmetry": "E (⊥ c)", "relative_intensity": 3, "raman_active": true, "kinetic_energy": "Ni 62%, Ti 34%", "motion": "stretches Ni–Sb"}, {"frequency_cm-1": 203, "symmetry": "E (⊥ c)", "relative_intensity": 6, "raman_active": true, "kinetic_energy": "Ni 62%, Ti 20%, Sb 17%", "motion": "stretches Ni–Sb"}, {"frequency_cm-1": 204, "symmetry": "B1", "relative_intensity": null, "raman_active": true, "kinetic_energy": "Ni 98%", "motion": "stretches Ni–Sb"}, {"frequency_cm-1": 212, "symmetry": "B2 (∥ c)", "relative_intensity": 7, "raman_active": true, "kinetic_energy": "Ni 37%, Ti 35%, Sb 28%", "motion": "stretches Ni–Sb"}, {"frequency_cm-1": 236, "symmetry": "B2 (∥ c)", "relative_intensity": 1, "raman_active": true, "kinetic_energy": "Ni 77%", "motion": "stretches Ni–Sb"}, {"frequency_cm-1": 237, "symmetry": "A1", "relative_intensity": null, "raman_active": true, "kinetic_energy": "Ni 100%", "motion": "stretches Ni–Sb"}, {"frequency_cm-1": 237, "symmetry": "A2", "relative_intensity": null, "raman_active": false, "kinetic_energy": "Ni 76%, Sb 24%", "motion": "stretches Ni–Sb"}, {"frequency_cm-1": 240, "symmetry": "E (⊥ c)", "relative_intensity": 13, "raman_active": true, "kinetic_energy": "Ni 49%, Sb 37%", "motion": "stretches Ni–Sb"}, {"frequency_cm-1": 252, "symmetry": "A1", "relative_intensity": null, "raman_active": true, "kinetic_energy": "Ni 87%", "motion": "stretches Ni–Sb"}, {"frequency_cm-1": 253, "symmetry": "B1", "relative_intensity": null, "raman_active": true, "kinetic_energy": "Ti 98%"}, {"frequency_cm-1": 255, "symmetry": "B2 (∥ c)", "relative_intensity": 39, "raman_active": true, "kinetic_energy": "Ti 51%, Ni 38%"}, {"frequency_cm-1": 262, "symmetry": "E (⊥ c)", "relative_intensity": 100, "raman_active": true, "kinetic_energy": "Ti 63%, Ni 31%"}, {"frequency_cm-1": 275, "symmetry": "B2 (∥ c)", "relative_intensity": 25, "raman_active": true, "kinetic_energy": "Ti 65%, Ni 19%, Sb 16%"}, {"frequency_cm-1": 276, "symmetry": "E (⊥ c)", "relative_intensity": 10, "raman_active": true, "kinetic_energy": "Ti 54%, Sb 24%, Ni 22%"}, {"frequency_cm-1": 282, "symmetry": "E (⊥ c)", "relative_intensity": 15, "raman_active": true, "kinetic_energy": "Ti 67%, Sb 19%"}]}, "ground_state": {"method": "r²SCAN", "program": "dft", "energy_above_hull_meV_per_atom": 0, "magnetic_order": "none"}, "notes_on_the_results": {"notes": ["The Born charges, as means over directions and each element's atoms, are 2.63 for Ti, −3.45 for Ni and 1.48 for Sb. A line's dipole needn't follow from the mean Born charges, since their principal values run from 1.20 to 1.73 for Sb.", "The remaining notes are on the crystal's structure and ground state.", "Without spin–orbit coupling, a narrow gap in r²SCAN of a compound of Sb, Te, Hg or Tl can be too wide as well as too narrow."]}, "run_times": {"this_property": ["r²SCAN DFPT Γ-point phonons, permittivity and Born charges with their ground state (11 atoms, 147 k-points, further k-points of its own for the field's response): 2.4 min on 16 vCPUs (Intel Xeon)."]}}